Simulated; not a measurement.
{"formula": "AgGa(IO3)4", "space_group": "P-1", "property": "orbital make-up of the electronic states", "method": {"name": "r²SCAN+rVV10, with Löwdin's projections of the states", "program": "our DFT code", "known_error": "In our tests on 61 crystals, our DFT code and VASP agreed within 0.05 eV on a centre and 1 point on a share nine times in ten, but another choice of orbitals often changes a share by 10 to 60% of itself, and typically moves a centre by 0.1 eV, or by 0.3 for an early metal's d and 0.7 for a metal's p."}, "notes": ["Our DFT code projects the states on free atoms' orbitals, made orthogonal by Löwdin's method, and our own script averages over energy, so counts and shares are approximate.", "A shell's centre is the mean energy of the middle 80% of its filled states, over all its element's atoms, and its marks are the means around their 10% and 90% points. Its count includes its share of the bonds, so a formally empty shell has one too.", "What a shell has below the lowest energy that is counted, as in the 2s bands of N, O and F, is left out, so its count can be short.", "Energies are from the valence-band top, and states are counted down to −12 eV, or −17 for Ga 4s. A shell may have gaps between its marks, so its centre is a mean and needn't be a level. Weight in a distant band can pull a mark far out, and the centre too.", "The shares of the highest filled and the lowest empty state are means over any states that are degenerate with them. Those within 0.3 eV can differ, since a flatter band nearby can outweigh that state.", "The rest of the states lies in shells that aren't named, such as most elements' outer s, or in no orbital, as between the atoms. Most metals' empty p shells aren't projected on, so their neighbours' counts and shares take in part of that weight.", "These states are calculated without spin–orbit coupling, which would split I 5p.", "The remaining notes are on the crystal's structure and ground state.", "r²SCAN+rVV10 puts Cu's and Ag's filled d levels too high, so such a compound's gap is typically 0.8 to 1.5 eV too narrow, and can close.", "With spin–orbit coupling a gap in r²SCAN+rVV10 is usually too narrow, so it needn't be nearer the real one than the gap without."], "caution": "The crystal's structure or ground state is in some doubt; see the notes after the results.", "structure": {"cell": {"a": 7.045, "b": 7.531, "c": 9.973, "alpha": 87.41, "beta": 78.02, "gamma": 79.03}, "sites": [["Ag", "2i", 0.1013, 0.3585, 0.0753], ["Ga", "2i", 0.4218, 0.4919, 0.7771], ["I", "2i", 0.1595, 0.1854, 0.7433], ["I", "2i", 0.2391, 0.7269, 0.4888], ["I", "2i", 0.2916, 0.2241, 0.3527], ["I", "2i", 0.3478, 0.8376, 0.0115], ["O", "2i", 0.0643, 0.2109, 0.2986], ["O", "2i", 0.0954, 0.783, 0.2708], ["O", "2i", 0.1182, 0.1079, 0.9217], ["O", "2i", 0.1633, 0.4208, 0.79], ["O", "2i", 0.1859, 0.3466, 0.5123], ["O", "2i", 0.218, 0.966, 0.5121], ["O", "2i", 0.2651, 0.6843, 0.9069], ["O", "2i", 0.3304, 0.4252, 0.2417], ["O", "2i", 0.3831, 0.6631, 0.6238], ["O", "2i", 0.4559, 0.3306, 0.9345], ["O", "2i", 0.4588, 0.7121, 0.3485], ["O", "2i", 0.4796, 0.0708, 0.1249]], "relaxed_in": "r²SCAN+rVV10", "starting_structure": "a measured one from the Crystallography Open Database"}, "values": {"filled_shells": {"Ag 4d": {"electrons_per_atom": 9.9, "centre_eV": -0.96, "lower_mark_eV": -2.7, "upper_mark_eV": -0.1}, "Ga 4s": {"electrons_per_atom": 0.5, "centre_eV": -7.34, "lower_mark_eV": -11.0, "upper_mark_eV": -3.6}, "Ga 4p": {"electrons_per_atom": 0.8, "centre_eV": -5.31, "lower_mark_eV": -7.9, "upper_mark_eV": -2.5}, "I 5p": {"electrons_per_atom": 2.2, "centre_eV": -5.67, "lower_mark_eV": -7.7, "upper_mark_eV": -2.4}, "O 2p": {"electrons_per_atom": 4.9, "centre_eV": -3.01, "lower_mark_eV": -6.5, "upper_mark_eV": -1.1}}, "shares_within_0.3_eV_of_the_valence_band_top_percent": {"Ag 4d": 63, "O 2p": 32, "I 5p": 2, "the rest": 3}, "shares_within_0.3_eV_of_the_conduction_band_bottom_percent": {"I 5p": 53, "O 2p": 27, "Ga 4s": 2, "Ga 4p": 1, "the rest": 18}, "shares_of_the_highest_filled_state_percent": {"Ag 4d": 60, "O 2p": 35, "I 5p": 2, "the rest": 3}, "shares_of_the_lowest_empty_state_percent": {"I 5p": 51, "O 2p": 24, "Ga 4s": 2, "Ga 4p": 1, "Ag 4d": 1, "the rest": 22}}, "ground_state": {"method": "r²SCAN+rVV10", "program": "our DFT code", "energy_above_hull_meV_per_atom": 0, "magnetic_order": "none"}, "notes_on_the_results": {"notes": ["The remaining notes are on the crystal's structure and ground state.", "The ground state's band edges weren't searched for again with spin–orbit coupling, so its gap with that may be too wide."]}, "run_times": {"this_property": ["Our DFT code, r²SCAN+rVV10 single point with density of states (36 atoms, 48 k-points, 384-point k-mesh for the density of states): 2.7 min on 16 vCPUs (AMD EPYC)."]}}